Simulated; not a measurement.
{"molecule": "TaBr2", "what": "The cross section and rate for the ionisation of tantalum dibromide by electrons, with its polarisability, in the gas", "formula": "Br2Ta", "about": "Each species is calculated as one molecule in vacuum, in its lowest form found. Molecules are chosen to fill series, and some have never been made.", "series": ["The ions of MBr2, in the gas", "The ions of TaX2, in the gas", "The ions of TaClₙBr2, in the gas", "The ions of TaCl₂₋ₙBrₙ, in the gas", "The ions of TaBrₙ, in the gas"], "method": {"structure": "The lowest form found of the neutral, a quartet, from starts that the learned potential OrbMol-v2 proposed. It was relaxed in ωB97X-D3(BJ), in PySCF.", "cross_section": "The binary-encounter-Bethe (BEB) model of Kim and Rudd (Phys. Rev. A 50, 3954), a formula with no fitted constant, on the binding and kinetic energies of Hartree–Fock orbitals from PySCF 2.15.1. Those are in def2-TZVP. The level with the largest share (100%) of the orbital that ωB97X-D3(BJ)'s ion lacks is moved to ωB97M-V's vertical ionisation energy, as is any that lies above that, and the others keep Hartree–Fock's energies, which are often too deep. The rates depend strongly on those levels, so they're rougher than the peak. It's the total over all the ions that a collision gives, but leaves out excitation followed by autoionisation. Orbitals of like energies are listed together. Atoms beyond Ne have that basis uncontracted, and SBKJC core potentials, after Huo and Kim (Chem. Phys. Lett. 319, 576). Ionisation from those cores is left out.", "on_G₀W₀'s_levels": "The same sum, on ωB97X-D3(BJ)'s orbitals in that basis, with their binding energies from PySCF's G₀W₀ (density-fitted, by analytic continuation), and with no level moved. Each estimates a band of the photoelectron spectrum, without spin–orbit coupling, though beyond about 20 eV a real band often breaks up into satellites. Levels that DFT puts deeper than 40 eV only keep DFT's energies, and are marked so. A level's make-up is Löwdin's, in the free atoms' orbitals. Each spin has levels of its own, which only roughly stand for the ion's multiplets.", "dipole_and_polarisability": "ωB97M-V without its VV10 term, in PySCF, with all electrons in x2c-TZVPPall and diffuse functions. The polarisability is the electronic part alone, from the dipole in small static fields."}, "checks_against_measurements": ["On 1 measured peak cross section of a transition metal's compound, BEB on Hartree–Fock's levels is off by 0.30 Å² (2.0%), but that is too few to judge. BEB on G₀W₀'s levels is off by 9.7%.", "The rates, and the cross sections away from the peak, aren't checked.", "On 23 measured first photoelectron bands of transition metals' compounds (mostly closed shells), G₀W₀ is off by a mean of 0.25 eV (2.6%) and at most 0.7 eV, which passes the limit of 5% that was set beforehand. Their deeper levels aren't checked.", "On 16 measured polarisabilities (of hydrides, halides, three metallocenes and OsO4), ωB97M-V is off by a mean of 0.31 Å³ (3.6%), which passes the limit of 6% that was set beforehand, as do its trends. It had no case like this one, so this counts as unchecked."], "doubts": ["Some of these results are doubtful; see the notes after them."], "vertical_ionisation_energy_eV": {"ωB97M-V": 7.91, "PBE0-D3(BJ)": 7.91, "r²SCAN-D4": 7.85, "B2GP-PLYP-D3(BJ)": 7.78, "CCSD(T)": 7.88}, "Hartree–Fock_orbitals_[binding_eV,kinetic_eV,electrons]": [[9.7, 23.9, 1], [9.7, 39.0, 2, "moved to the ionisation energy"], [11.7, 17.3, 4], [12.0, 17.4, 4], [12.1, 21.2, 2], [14.2, 20.4, 2], [27.8, 14.2, 3], [28.2, 13.5, 1], [47.2, 47.7, 2], [49.1, 46.0, 1], [51.4, 45.7, 3], [87.2, 36.1, 1], [89.6, 35.4, 1]], "BEB_cross_section_Å²": {"8 eV": 0.0163, "10 eV": 0.459, "12 eV": 1.11, "15 eV": 3.58, "20 eV": 7.08, "30 eV": 10.8, "50 eV": 13.1, "70 eV": 13.2, "100 eV": 12.3, "200 eV": 9.27, "500 eV": 5.23, "1000 eV": 3.12}, "its_peak": {"eV": 60, "Å²": 13.3}, "BEB_rate_coefficient_for_Maxwellian_electrons_m³_per_s": {"kT = 2 eV": {"value": 7.3e-16, "with_the_methods'_highest_and_lowest_ionisation_energies": [7.3e-16, 7.7e-16]}, "kT = 3 eV": {"value": 4.8e-15, "with_the_methods'_highest_and_lowest_ionisation_energies": [4.8e-15, 5e-15]}, "kT = 5 eV": {"value": 2.6e-14, "with_the_methods'_highest_and_lowest_ionisation_energies": [2.6e-14, 2.7e-14]}, "kT = 10 eV": {"value": 1.2e-13, "with_the_methods'_highest_and_lowest_ionisation_energies": [1.2e-13, 1.2e-13]}}, "on_G₀W₀'s_levels": {"G₀W₀_levels_[binding_eV,kinetic_eV,electrons,make-up]": [[8.0, 38.4, 2, "98% Ta 5d"], [8.9, 23.7, 1, "52% Ta 6s, 47% Ta 5d"], [11.2, 17.5, 4, "99% Br 4p"], [11.6, 18.0, 4, "84% Br 4p"], [11.6, 21.4, 2, "97% Br 4p"], [13.4, 20.6, 2, "74% Br 4p"], [23.6, 14.8, 2, "99% Br 4s"], [24.2, 13.7, 2, "84% Br 4s"], [43.9, 47.3, 2, "100% Ta 5p", "DFT's"], [45.7, 46.1, 3, "99% Ta 5p", "DFT's"], [46.2, 46.1, 1, "98% Ta 5p", "DFT's"], [79.6, 36.4, 2, "99% Ta 5s", "DFT's"]], "BEB_cross_section_Å²": {"8 eV": 0.00702, "10 eV": 0.534, "12 eV": 1.49, "15 eV": 4.24, "20 eV": 7.89, "30 eV": 11.9, "50 eV": 14.3, "70 eV": 14.3, "100 eV": 13.3, "200 eV": 9.91, "500 eV": 5.56, "1000 eV": 3.31}, "its_peak": {"eV": 59, "Å²": 14.4}, "BEB_rate_coefficient_for_Maxwellian_electrons_m³_per_s": {"kT = 2 eV": 8.6e-16, "kT = 3 eV": 5.6e-15, "kT = 5 eV": 3e-14, "kT = 10 eV": 1.3e-13}, "agreement": "Its first level, at 7.96 eV, is 2% below ωB97M-V's vertical ionisation energy without its spin–orbit shift. Its peak is 8% above that on Hartree–Fock's levels, and its rate at kT = 3 eV is 16% above theirs."}, "in_ωB97M-V": {"dipole_moment_D": 0.0, "mean_polarisability_Å³": 13.4}, "atoms_in_ωB97X-D3(BJ)_Å": "Ta 0.000 0.000 0.000; Br 2.294 -0.155 0.801; Br -2.294 0.155 -0.801", "notes_on_the_results": {"doubts": ["The doublet of TaBr2 lies too close to its quartet to be sure of its spin."]}, "run_times": ["ωB97X-D3(BJ) relaxations of a neutral species, with its vibrations, and its single points in four functionals and with spin–orbit coupling, and its ions at that structure, its Hartree–Fock orbitals and its dipole in small fields, in PySCF (3 atoms): 951 s on 4 vCPUs (AMD EPYC).", "ωB97X-D3(BJ) single points of a neutral and its cation, with the neutral's Hartree–Fock orbitals and G0W0 levels, in PySCF (3 atoms): 89 s on 4 vCPUs (AMD EPYC)."]}